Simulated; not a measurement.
{"formula": "Ta0.75Sc0.25B2", "space_group": "P6/mmm", "property": "random alloy", "of": {"alloy": "Ta1-xScxB2", "x": 0.25}, "method": {"name": "r²SCAN on a special quasirandom cell of 60 atoms, at 0 K and without the entropy of mixing", "program": "The DFT code, and icet 4.0 for the arrangement", "known_error": "We have no test on such alloys, and in our tests on eight alloys of two metals, the mixing energy missed the measured or fitted one by 17 meV per atom on average, and by 48 in Cu–Au."}, "notes": ["Neither end member was found to have moments, and the cell was calculated without spin.", "The distances are means over each shared site's 12 nearest atoms.", "The formation energy is relative to hcp Sc (ferromagnetic in r²SCAN, unlike the real metal; the moments lower that metal by about 40 meV per Sc atom), bcc Ta and α-rhombohedral B."], "values": {"mixing_energy_meV_per_atom": -96.6, "interaction_parameter_eV_per_shared_site": -1.546, "formation_energy_eV_per_atom": -0.832, "density_g_per_cm3": 10.13, "volume_Å3_per_atom": 9.22, "volume_above_vegards_law_percent": -1.4, "mean_nearest_neighbour_distances_Å": {"Ta–B": 2.44, "Sc–B": 2.45}}, "structure": {"cell": {"a": 3.091, "c": 3.341}, "sites": [[{"Ta": 0.75, "Sc": 0.25}, "1a", 0, 0, 0], ["B", "2d", "1/3", "2/3", 0.5]], "relaxed_in": "r²SCAN", "starting_structure": "one between the relaxed TaB2 and ScB2, both begun in the structure of TaB2, which is a measured one from the Crystallography Open Database"}, "ground_state": {"method": "r²SCAN", "program": "dft", "energy_above_hull_meV_per_atom": 23}, "notes_on_the_results": {"notes": ["Among measured and predicted phases the hull is of ScTa2B6 (R-3m), Ta5B12 (R-3m) and Ta3B4 (Immm), and lies 120 meV per atom below the end members in this structure, from which the mixing energy is taken.", "The mixing energy takes the end members on the cell's own k-points, and would be −96.8 meV per atom with them on their usual meshes. In our tests on small cells of metals, the k-points left errors of up to 4 meV per atom in the mixing energy.", "The structure is the supercell's average, in TaB2's symmetry, and the atoms lie up to 0.03 Å from its sites. A learned potential took the relaxation's first steps, and DFT finished it."]}, "run_times": {"this_property": ["r²SCAN single point, 5 runs (3 atoms): from 3 s (448 k-points, spin-polarised) to 25 s (3,600 k-points) on 4 vCPUs, summing to 38 s.", "r²SCAN relaxation (3 atoms, 1,584 k-points, 5 steps): 4 s on 4 vCPUs (Intel Xeon 6975P-C).", "r²SCAN relaxation (3 atoms, 8,820 k-points, 6 steps): 3 s on one H100 GPU.", "r²SCAN single point with band energies (3 atoms, 2,028 k-points, bands at 540 k-points): 5 s on 4 vCPUs (Intel Xeon 6975P-C).", "r²SCAN single point with density of states (3 atoms, 6,137 k-points): 4 s on 4 vCPUs (AMD EPYC 9R05).", "r²SCAN+SOC single point with density of states (3 atoms, 6,137 k-points): 3 s on one H100 GPU.", "The learned potential PET-MAD, first guess at the structure, which DFT may not use (3 atoms): 14 s on 4 vCPUs (AMD EPYC).", "r²SCAN single point, 5 runs (3 atoms): from 5 s (1,210 k-points, spin-polarised, light settings) to 36 s (3,600 k-points) on 4 vCPUs (Intel Xeon), summing to 60 s.", "r²SCAN single point (60 atoms, 180 k-points): 3.2 min on 16 vCPUs (Intel Xeon).", "r²SCAN relaxation, 2 runs (3 atoms): 9 s (1,584 k-points, 7 steps) and 20 s (8,379 k-points, 4 steps) on 4 vCPUs (Intel Xeon).", "r²SCAN relaxation (60 atoms, 80 k-points, 5 steps): 3.2 min on 16 vCPUs (Intel Xeon).", "r²SCAN single point with band energies (3 atoms, 1,617 k-points, bands at 500 k-points): 7 s on 4 vCPUs (Intel Xeon).", "The learned potential PET-MAD, relaxations of the shaken end members, with the choice of their supercell (60 atoms): 27 s on 4 vCPUs (AMD EPYC).", "icet and the learned potential PET-MAD, search for a special quasirandom structure, and its relaxation to start DFT from (60 atoms): 33 s on 4 vCPUs (AMD EPYC).", "Together these used 1.9 vCPU-hours and 6 s of an H100.", "Of these, the runs added for a random alloy's supercell (methods run: r²SCAN, a learned potential) used 1.9 vCPU-hours and 3 s of an H100.", "A calculation may also rest on runs that weren't added for it.", "Its runs, timed or not, include those on its pure end members."]}}